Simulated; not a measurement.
{"formula": "Li8As2Se", "space_group": "Immm", "property": "effective masses", "method": {"name": "r²SCAN without spin–orbit coupling or phonons, as the bare bands' conductivity masses, averaged over each edge's carriers at 300 K", "program": "The DFT code and BoltzTraP2 26.3.1", "known_error": "In our tests against HSE06 with spin–orbit coupling, r²SCAN's mean masses were 8% off for the electrons of 12 semiconductors and 13% off for the holes of nine, which were mostly too light."}, "notes": ["A carrier's mass is the harmonic mean over directions.", "The distance to the next band is the least at one k-point, among the states within 0.1 eV of the edge.", "Coordinates of k are in the reciprocal axes of the conventional cell.", "The remaining notes are on the crystal's structure and ground state.", "The gap in r²SCAN is typically 20 to 30% too narrow, by our tests."], "values": {"electron_mass_mₑ": 0.44, "electron_masses_by_direction_mₑ": {"along a": 0.35, "along c": 0.35, "along b": 0.88}, "electron_density_of_states_mass_mₑ": 0.47, "effective_density_of_conduction_states_at_300_K_per_cm3": 8.1e+18, "conduction_bottom_at": "zone-boundary point k = (0, 0, 1)", "distance_to_the_next_conduction_band_eV": 1.62, "hole_mass_mₑ": 0.6, "hole_masses_by_direction_mₑ": {"along a": 0.26, "along b": 0.94, "along c": 13}, "hole_density_of_states_mass_mₑ": 1.3, "effective_density_of_valence_states_at_300_K_per_cm3": 3.9e+19, "valence_top_at": "zone-boundary point k = (0, 0, 1)", "distance_to_the_next_valence_band_eV": 0.08}, "structure": {"cell": {"a": 4.317, "b": 6.021, "c": 13.064}, "sites": [["Li", "4g", 0, 0.278, 0], ["Li", "4i", 0, 0, 0.1871], ["Li", "8l", 0, 0.2357, 0.3463], ["As", "4j", 0.5, 0, 0.324], ["Se", "2b", 0, 0.5, 0.5]], "relaxed_in": "r²SCAN", "starting_structure": "a calculated one from the Alexandria database"}, "ground_state": {"method": "r²SCAN", "program": "dft", "energy_above_hull_meV_per_atom": 38, "magnetic_order": "none"}, "run_times": {"this_property": ["r²SCAN single point with band energies (11 atoms, 72 k-points, bands at 65 k-points): 11 s on 4 vCPUs (Intel Xeon).", "r²SCAN single point with band energies, 5 runs (11 atoms, 72 k-points): from 5 s (bands at 253 k-points) to 7 s (bands at 320 k-points) on 16 vCPUs (Intel Xeon), summing to 29 s.", "BoltzTraP2, band interpolation and Boltzmann transport (11 atoms, 4 bands, 802 irreducible k-points): 26 s on 4 vCPUs (Intel Xeon).", "Together these used 10 vCPU-minutes."]}}